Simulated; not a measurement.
{"formula": "AuScS2", "space_group": "C2/c", "property": "refractive index and optical absorption", "method": {"name": "r²SCAN by independent particles, moved to HSE06's gap, without excitons, local fields, phonons or spin–orbit coupling", "program": "dft", "known_error": "In our tests on 54 crystals with direct gaps over 1.2 eV, it missed the refractive index measured below the gap by 3% on average, while Abbe numbers were about a quarter too high, and absorption near the edge was often only half the measured."}, "notes": ["If p, d or f levels of Au form a band edge, spin–orbit coupling mixes them, which can brighten a weak or forbidden transition, though not one that parity forbids.", "The onsets share the error of HSE06's gap. In our tests on 150 semiconductors to which it gave 1 to 4 eV, HSE06 missed the measured gap by 0.3 eV on average, and was up to about 1 eV too narrow in ionic ones.", "Coordinates of k are in the reciprocal axes of the conventional cell.", "The remaining notes are on the crystal's structure and ground state.", "The gap in r²SCAN is typically 20 to 30% too narrow, by our tests."], "caution": "Some of these results are doubtful; see the notes after them.", "structure": {"cell": {"a": 14.411, "b": 3.81, "c": 6.594, "beta": 105.76}, "sites": [["Au", "4a", 0, 0, 0], ["Sc", "4c", 0.25, 0.25, 0], ["S", "8f", 0.1519, 0.2444, 0.6105]], "relaxed_in": "r²SCAN", "starting_structure": "a calculated one from the Alexandria database"}, "values": {"refractive_index_at_long_wavelengths": 2.72, "electronic_permittivity": 7.38, "refractive_index_at_589_nm": 3.04, "refractive_index_at_589_nm_by_polarisation": {"along b": 2.89, "at 11° from c": 2.98, "at 27° from a": 3.25}, "birefringence_at_long_wavelengths": 0.272, "birefringence_at_589_nm": 0.354, "abbe_number": null, "onset_of_direct_absorption_at_1_per_μm_eV": 2.55, "onset_above_band_gap_eV": 0.67, "onset_of_direct_absorption_at_10_per_μm_eV": 2.63, "direct_absorption_at_589_nm_per_μm": 0.093, "efficiency_of_an_ideal_solar_cell_0.5_μm_thick_by_direct_absorption_percent": 10.3}, "ground_state": {"method": "r²SCAN", "program": "dft", "energy_above_hull_meV_per_atom": 43, "magnetic_order": "none"}, "notes_on_the_results": {"notes": ["Every transition is moved up by 0.65 eV, which makes the least direct gap 2.07 eV, as in HSE06. The band gap in HSE06 is 1.88 eV, and without phonons nothing is absorbed between the two.", "The transition across r²SCAN's least direct gap, at the zone-boundary point k = (1, 0, 0), is weak: its Kane energy 2|p|²/m is 0.20 eV, as a mean over polarisations. The first transition at that point whose mean Kane energy is 1 eV or more lies 0.59 eV higher.", "Direct absorption that is under 1 per μm, but can still matter in a thick piece, begins at the least direct gap of 2.07 eV.", "The polarisations' onsets lie close together: their spread, from where one reaches 1 per μm to where all do, is 0.05 eV.", "Up to 9 eV, the mean ε₂, smoothed by 0.1 eV, has peaks of 7.6 at 3.9 eV and 10 at 5.9 eV.", "Light of 589 nm lies above the direct gap, so the index there is the real part of a complex one, which we haven't tested and which can change fast with the wavelength. The mean index rises by 0.5697 from 656 to 486 nm, for an Abbe number of 3.6, which doesn't count, since the crystal absorbs at or near those wavelengths.", "Sunlight (AM1.5G) offers 17.5 mA/cm² above the band gap of 1.88 eV, of which a film 500 nm thick on a mirror, with no reflection at its front, absorbs 7.2 by direct transitions. With only the radiative loss of a perfect absorber with that gap, a film's efficiency would be 10.3%.", "Spin–orbit coupling, which is left out, narrows the least direct gap by 0.08 eV, and may move the onsets by as much."]}, "run_times": {"this_property": ["HSE06 single point with band energies (8 atoms, 96 k-points, bands at 2 k-points): 18 s on 16 vCPUs (AMD EPYC).", "r²SCAN single point with independent-particle optics (8 atoms, 120 k-points, 60-point k-mesh for the optics, 86 bands, k·p interpolation between the k-points): 37 s on 4 vCPUs (AMD EPYC).", "r²SCAN single point with independent-particle optics (8 atoms, 120 k-points, 1 k-point for the optics, 23 empty bands): 10 s on 4 vCPUs (AMD EPYC).", "Together these used 7.9 vCPU-minutes."]}}